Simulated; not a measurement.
{"material": "amorphous SiO₂/largely crystalline HfO₂ with an oxide layer of 75% Ce and 25% Gd", "family": "dipole layers between amorphous silica and largely crystalline hafnia", "design": {"dopant": "Ce", "codopant": "Gd", "share": 25}, "added_cations_1e14_per_cm2": {"Ce": 5.44, "Gd": 1.81}, "method": "Learned potentials made this structure. NEP89 quenched the two films, and PET-MAD relaxed them, and then, with every mass set to 25 u, melted the middle of the stack at 5000 K, held it at 3200 K for 4.5 ps, cooled it to 1400 K in 9 ps and then to 100 K, and relaxed it. r²SCAN in VASP at 420 eV (PAW, Γ point, dipole correction) then relaxed it for up to 12 steps, towards 0.12 eV/Å. Atoms tagged 0 stayed where the potentials put them, and those tagged 2 moved as one body. A threshold shift is the vacuum step of a blank, which is the same stack with a layer of HfO₂, less this stack's. The learned potential is poor for open 4f shells, so it melted Y in place of Gd, and only the DFT relaxation tells the two apart. There Gd is trivalent, with its 4f electrons held in the core, so their levels are left out of the gap. Our DFT code has no PAW file of Eu, Gd or Yb with 4f in the core, so VASP calculated these cells. The undoped ones are our DFT code's.", "check_against_measurements": "This method missed its check: for six elements, differences between mean shifts were 0.32 V off, where 0.25 was allowed and predicting no change gives 0.44. That supports a large change's direction, and not its size. The other quantities are unchecked. No measured shift was compared for Ce. Measured with Gd alone, in other stacks: about −0.35 V from a cap of unknown dose, though +0.11 V without the gate's silicon overlayer (Caraveo-Frescas et al., Applied Physics Letters, 2012).", "limits": "There is no silicon channel, gate metal or fixed charge, and the layer was put at the interface by hand. The potentials have no explicit long-range electrostatics. PET-MAD's energies favour large dipoles more than r²SCAN's do, so it probably exaggerates differences between layers. The slab's free faces can set its gap. The melt's height is fixed by an assumed volume for each oxide, which the added thickness mostly repeats.", "note": "This is one small glass. Its step scatters from glass to glass by 0.6 to 1.2 V, depending on the layer, so only the mean of many is a prediction. A state's shares are of its weight inside VASP's PAW spheres, and another division would give other shares.", "zero_of_the_shifts": "The blank only adds HfO₂ to HfO₂, which should shift nothing, yet its vacuum step lies 0.26 ± 0.05 V from that of the stack with no layer, for an unknown cause. So the zero of these shifts is unsure by about that much, and those from the blank were mostly more negative than the measured ones.", "threshold_shift_of_all_cells_V": {"mean": -0.508, "standard_error": 0.065, "cells": 121, "mean_from_the_stack_with_no_layer": -0.233}, "r2SCAN": {"vacuum_step_hafnia_less_silica_eV": 0.654, "slab_gap_eV": 0.995, "highest_filled_state_shares": {"O": 0.92, "Si": 0.0, "Hf": 0.07, "Ce": 0.02, "Gd": 0.0}, "lowest_empty_state_shares": {"O": 0.02, "Si": 0.0, "Hf": 0.0, "Ce": 0.98, "Gd": 0.0}, "threshold_shift_V": -2.516, "largest_force_left_eV_per_angstrom": 0.314, "dopants": {"Ce": {"effective_coordination_number": 5.07, "oxygen_bond_angstrom": 2.229, "share_of_its_oxygens_on_Si": 0.27, "share_of_its_oxygens_on_Hf": 0.69}, "Gd": {"effective_coordination_number": 5.57, "oxygen_bond_angstrom": 2.296, "share_of_its_oxygens_on_Si": 0.4, "share_of_its_oxygens_on_Hf": 0.7}}, "Si_O_Si_bridges": 40, "oxygens_on_one_Si": 15, "O_O_bonds": 0}, "structure_from_the_learned_potentials": {"cell_angstrom": [10.5, 10.5, 29.0], "elements": "O O O O Si O Si O O O O O Si O O Si Si Si O Si Si O O O Si O Si O O Si O O O Si O O O O O Si Si O O Si O O O O O Si Si O O O O O O Si Si O Si O O O Si Si O O Si O O Si O Hf Hf O O O O O O O O O O O O Hf O O Hf Hf O O O Hf Hf O O Hf O Hf Hf O Hf Hf Hf Hf O O Hf O Hf O O O O O O O O O O Hf O O O O Hf Hf Hf Hf O O O O Hf O Hf O O Hf O O Ce Ce O Gd O O O O O Ce O O Ce Gd O O O O O Ce O O Ce", "tags": "01001111001000010100011011110001001000001110110010001011111100011010110121211222221112211222122211121112112111222212111121112122211212222221211111111111111111111111111", "positions_angstrom": [[7.958, 3.794, 7.41], [6.388, 9.106, 9.827], [5.118, 6.359, 5.11], [9.864, 5.05, 5.859], [2.953, 9.42, 9.451], [3.21, 3.746, 9.072], [3.603, 7.083, 11.574], [2.243, 6.816, 12.392], [9.252, 0.925, 7.561], [0.346, 1.408, 5.428], [7.54, 6.501, 9.327], [6.62, 9.999, 7.424], [1.799, 3.466, 8.372], [5.679, 4.941, 7.198], [5.818, 0.955, 5.251], [0.53, 3.387, 10.967], [1.825, 1.175, 6.106], [6.962, 10.359, 10.754], [1.164, 7.209, 6.317], [4.845, 2.131, 5.801], [5.746, 4.946, 5.566], [6.415, 3.418, 9.517], [4.447, 3.156, 11.264], [1.703, 10.051, 6.111], [9.087, 9.993, 13.046], [4.821, 7.37, 12.577], [2.288, 1.772, 13.956], [2.57, 3.373, 13.821], [5.318, 7.782, 7.439], [0.31, 5.913, 6.891], [3.46, 8.271, 5.765], [6.299, 0.599, 16.082], [8.858, 8.914, 8.59], [5.643, 9.071, 8.373], [1.964, 10.429, 10.267], [2.117, 8.838, 8.19], [7.311, 4.863, 5.101], [4.976, 3.59, 5.049], [1.847, 2.175, 7.394], [2.095, 8.552, 6.591], [8.942, 7.278, 9.112], [9.263, 8.738, 14.04], [5.924, 1.058, 11.096], [9.296, 1.217, 5.932], [7.677, 9.756, 18.166], [3.456, 8.273, 10.456], [4.357, 10.012, 8.691], [9.771, 6.56, 7.916], [9.588, 7.097, 10.57], [6.4, 3.652, 7.882], [5.002, 7.804, 5.839], [8.697, 2.614, 5.356], [0.562, 3.21, 9.371], [8.28, 0.032, 5.382], [7.932, 0.663, 9.69], [6.927, 3.271, 12.165], [10.487, 10.055, 12.184], [8.392, 10.387, 8.402], [5.988, 2.725, 10.989], [8.542, 0.688, 14.03], [6.719, 10.214, 5.786], [3.318, 1.574, 5.528], [5.481, 2.404, 7.312], [7.834, 9.793, 11.956], [0.002, 7.711, 17.676], [8.514, 4.124, 5.913], [9.931, 4.317, 11.632], [6.064, 8.851, 5.162], [3.432, 4.216, 10.62], [3.966, 5.723, 10.702], [1.253, 4.799, 7.623], [1.218, 0.462, 11.649], [6.339, 2.385, 22.127], [8.864, 9.59, 19.793], [7.803, 2.382, 23.52], [8.838, 7.681, 20.195], [4.941, 9.685, 18.174], [1.086, 5.885, 22.13], [1.086, 9.39, 22.127], [1.088, 2.388, 22.136], [9.061, 9.398, 21.929], [3.85, 7.639, 23.886], [6.819, 5.992, 18.946], [3.18, 5.63, 15.2], [2.31, 0.047, 17.079], [6.656, 4.13, 23.949], [3.813, 9.399, 21.93], [10.048, 2.221, 15.901], [8.258, 3.03, 15.543], [3.848, 4.137, 23.896], [5.226, 7.633, 22.42], [7.808, 5.882, 23.518], [7.224, 5.794, 15.604], [1.411, 7.638, 23.939], [9.064, 2.386, 21.937], [5.22, 0.635, 22.419], [6.325, 0.744, 18.569], [9.188, 7.75, 16.683], [4.554, 1.989, 17.963], [10.47, 0.638, 22.422], [5.019, 0.655, 20.265], [8.689, 5.725, 19.777], [0.912, 0.67, 18.418], [6.661, 7.633, 23.945], [4.89, 5.976, 19.433], [3.862, 9.248, 19.777], [7.808, 9.387, 23.516], [3.637, 2.219, 19.76], [10.198, 5.753, 14.403], [10.096, 2.367, 18.13], [2.558, 5.885, 23.516], [6.335, 9.384, 22.13], [2.557, 2.386, 23.524], [9.096, 4.137, 23.893], [0.786, 1.59, 14.47], [1.404, 0.635, 23.948], [5.426, 3.563, 15.533], [4.617, 4.072, 20.139], [0.916, 3.675, 16.254], [4.123, 8.093, 15.803], [9.095, 0.634, 23.894], [8.978, 4.668, 17.931], [2.505, 0.282, 19.755], [0.594, 4.262, 18.259], [6.653, 0.635, 23.945], [3.316, 7.478, 18.863], [3.846, 0.638, 23.892], [1.407, 4.139, 23.951], [10.473, 7.638, 22.417], [8.737, 2.526, 19.815], [8.696, 6.941, 14.809], [10.472, 4.135, 22.425], [0.06, 6.387, 18.641], [9.063, 5.888, 21.933], [9.1, 7.639, 23.886], [3.815, 5.883, 21.933], [2.557, 9.39, 23.514], [3.813, 2.39, 21.938], [5.22, 4.132, 22.424], [10.317, 4.129, 20.221], [6.337, 5.881, 22.134], [3.008, 6.817, 16.966], [5.228, 7.764, 20.391], [10.24, 0.662, 20.203], [3.504, 3.611, 16.366], [7.006, 4.372, 17.177], [4.813, 5.535, 17.419], [8.203, 9.812, 16.036], [7.716, 4.067, 20.407], [0.058, 9.1, 18.595], [7.654, 0.779, 20.156], [1.975, 4.106, 11.352], [2.44, 0.743, 12.681], [4.148, 10.304, 16.252], [0.467, 1.875, 11.47], [10.025, 0.404, 16.694], [1.527, 5.266, 13.695], [6.754, 2.163, 14.384], [6.857, 8.281, 14.988], [1.265, 7.638, 16.673], [7.626, 6.409, 13.05], [1.964, 2.622, 18.751], [2.413, 5.05, 17.839], [8.125, 5.554, 11.309], [3.554, 1.452, 14.934], [7.315, 2.446, 18.236], [5.478, 6.864, 14.578]]}, "structure_after_r2SCAN": {"cell_angstrom": [10.5, 10.5, 29.0], "elements": "O O O O Si O Si O O O O O Si O O Si Si Si O Si Si O O O Si O Si O O Si O O O Si O O O O O Si Si O O Si O O O O O Si Si O O O O O O Si Si O Si O O O Si Si O O Si O O Si O Hf Hf O O O O O O O O O O O O Hf O O Hf Hf O O O Hf Hf O O Hf O Hf Hf O Hf Hf Hf Hf O O Hf O Hf O O O O O O O O O O Hf O O O O Hf Hf Hf Hf O O O O Hf O Hf O O Hf O O Ce Ce O Gd O O O O O Ce O O Ce Gd O O O O O Ce O O Ce", "tags": "01001111001000010100011011110001001000001110110010001011111100011010110121211222221112211222122211121112112111222212111121112122211212222221211111111111111111111111111", "positions_angstrom": [[7.958, 3.794, 7.41], [6.394, 9.128, 9.818], [5.118, 6.359, 5.11], [9.864, 5.05, 5.859], [2.985, 9.394, 9.458], [3.209, 3.793, 9.046], [3.792, 7.086, 11.598], [2.502, 6.837, 12.527], [9.252, 0.925, 7.561], [0.346, 1.408, 5.428], [7.52, 6.526, 9.265], [6.62, 9.999, 7.424], [1.799, 3.466, 8.372], [5.679, 4.941, 7.198], [5.818, 0.955, 5.251], [0.547, 3.423, 10.956], [1.825, 1.175, 6.106], [6.993, 10.354, 10.762], [1.164, 7.209, 6.317], [4.845, 2.131, 5.801], [5.746, 4.946, 5.566], [6.41, 3.401, 9.499], [4.403, 3.11, 11.187], [1.703, 10.051, 6.111], [9.224, 9.94, 12.9], [5.104, 7.358, 12.481], [2.55, 1.839, 13.895], [2.883, 3.402, 13.579], [5.318, 7.782, 7.439], [0.31, 5.913, 6.891], [3.46, 8.271, 5.765], [6.625, 0.665, 15.94], [8.858, 8.914, 8.59], [5.643, 9.071, 8.373], [2.072, 10.471, 10.247], [2.117, 8.838, 8.19], [7.311, 4.863, 5.101], [4.976, 3.59, 5.049], [1.847, 2.175, 7.394], [2.095, 8.552, 6.591], [8.936, 7.283, 9.101], [9.456, 8.697, 13.897], [6.007, 1.078, 11.178], [9.296, 1.217, 5.932], [8.038, 9.787, 18.03], [3.514, 8.242, 10.442], [4.357, 10.012, 8.691], [9.771, 6.56, 7.916], [9.572, 7.093, 10.558], [6.4, 3.652, 7.882], [5.002, 7.804, 5.839], [8.697, 2.614, 5.356], [0.574, 3.167, 9.364], [8.28, 0.032, 5.382], [7.926, 0.685, 9.679], [6.892, 3.4, 12.106], [10.604, 10.071, 12.029], [8.409, 10.389, 8.418], [5.966, 2.742, 10.977], [8.717, 0.667, 13.832], [6.719, 10.214, 5.786], [3.318, 1.574, 5.528], [5.481, 2.404, 7.312], [7.941, 9.702, 11.856], [0.343, 7.729, 17.557], [8.514, 4.124, 5.913], [9.794, 4.22, 11.496], [6.064, 8.851, 5.162], [3.428, 4.253, 10.604], [4.073, 5.712, 10.704], [1.253, 4.799, 7.623], [1.375, 0.494, 11.649], [6.828, 2.421, 21.944], [9.235, 9.619, 19.64], [8.293, 2.419, 23.337], [8.982, 7.73, 19.956], [5.318, 9.791, 17.997], [1.575, 5.922, 21.947], [1.575, 9.426, 21.944], [1.578, 2.425, 21.954], [9.551, 9.435, 21.746], [4.339, 7.675, 23.703], [7.145, 5.971, 18.844], [3.51, 5.593, 15.207], [2.73, -0.003, 16.984], [7.145, 4.167, 23.766], [4.302, 9.436, 21.748], [10.384, 2.389, 15.912], [8.626, 3.086, 15.382], [4.337, 4.173, 23.714], [5.715, 7.67, 22.237], [8.297, 5.918, 23.336], [7.526, 5.769, 15.605], [1.9, 7.674, 23.756], [9.553, 2.422, 21.755], [5.709, 0.672, 22.236], [6.746, 0.793, 18.425], [9.522, 7.769, 16.577], [5.099, 2.196, 17.891], [10.959, 0.675, 22.239], [5.45, 0.704, 20.099], [9.04, 5.769, 19.655], [1.35, 0.7, 18.278], [7.15, 7.67, 23.762], [5.22, 6.039, 19.338], [4.289, 9.326, 19.63], [8.298, 9.423, 23.333], [4.08, 2.262, 19.644], [10.35, 5.726, 14.251], [10.615, 2.446, 18.027], [3.047, 5.922, 23.333], [6.824, 9.421, 21.947], [3.046, 2.423, 23.341], [9.585, 4.174, 23.71], [1.037, 1.782, 14.422], [1.893, 0.672, 23.765], [5.754, 3.648, 15.467], [5.063, 4.113, 19.98], [1.292, 3.883, 16.134], [4.399, 8.068, 15.658], [9.584, 0.671, 23.711], [9.381, 4.709, 17.81], [2.937, 0.368, 19.614], [0.999, 4.364, 18.192], [7.142, 0.672, 23.762], [3.661, 7.601, 18.748], [4.335, 0.675, 23.71], [1.897, 4.176, 23.768], [10.962, 7.675, 22.234], [9.207, 2.514, 19.669], [8.912, 6.932, 14.788], [10.961, 4.171, 22.242], [0.4, 6.45, 18.587], [9.552, 5.924, 21.75], [9.589, 7.676, 23.703], [4.305, 5.92, 21.75], [3.046, 9.426, 23.331], [4.302, 2.427, 21.755], [5.709, 4.168, 22.241], [10.753, 4.156, 20.09], [6.826, 5.918, 21.951], [3.348, 6.863, 16.912], [5.635, 7.829, 20.209], [10.672, 0.699, 20.02], [3.86, 3.609, 16.412], [7.322, 4.341, 17.22], [5.145, 5.63, 17.317], [8.563, 9.874, 15.902], [8.114, 4.035, 20.157], [0.43, 9.127, 18.446], [8.067, 0.808, 20.019], [1.937, 4.274, 11.278], [2.606, 0.69, 12.7], [4.542, 10.251, 16.04], [0.698, 1.948, 11.541], [10.399, 0.51, 16.576], [1.793, 5.262, 13.845], [7.055, 2.246, 14.27], [7.104, 8.228, 15.002], [1.566, 7.55, 16.509], [7.756, 6.361, 13.094], [2.494, 2.677, 18.485], [2.803, 5.152, 17.889], [8.078, 5.566, 11.286], [3.78, 1.54, 14.926], [7.926, 2.338, 17.985], [5.756, 6.728, 14.548]]}, "run_times": ["melt and quench of 2 cells with the learned potential PET-MAD, 64 runs (167 atoms): 2,707 to 6,148 s each on 4 vCPUs (AMD EPYC, Intel Xeon).", "r²SCAN relaxation in VASP, 127 runs (167 atoms): 1,610 to 22,745 s each on 16 vCPUs (AMD EPYC, Intel Xeon).", "HSE06 single point in VASP, 4 runs (167 atoms): 1,684 to 2,945 s each on 16 vCPUs (AMD EPYC, Intel Xeon).", "r²SCAN relaxation in VASP, with no result as it passed its time limit: 24,004 s on 16 vCPUs (Intel Xeon)."]}